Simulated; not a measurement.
{"formula": "NpPO4", "space_group": "P2_1/c", "property": "relaxed structure and formation energy", "method": {"name": "r²SCAN+U (U = 1 eV on Np)", "program": "dft", "known_error": "On 18 oxides and halides of Np and Pu in our tests, each left out of the fit of its elements' energies, it missed measured formation enthalpies by 0.04 eV per atom on average, but, partly against estimated enthalpies, it put some halides 0.05 to 0.27 too low."}, "notes": ["A learned potential took the relaxation's first steps, and DFT finished it. No distortion of lower symmetry was looked for, except any that an order of spins or orbitals brings, so the crystal may be unstable against one.", "The values with spin–orbit coupling rest on a further run, with no atom moved and the spins started along c. All the others leave it out.", "The hull is built from a list of measured and predicted phases of these elements, in the same method. Most of those were relaxed by a learned potential and then loosely by DFT, which in a few left the potential's cell as it was.", "The energies of the metals with a U, and of O₂, F₂ and Cl₂, each have a shift that is fitted to measured formation enthalpies.", "A label such as O1 counts that element's sites, in the structure's order.", "The formation energy is relative to Np's fitted energy, black P (measured enthalpies usually start from red P or else from white P, which lies higher) and O₂'s fitted energy.", "Our list of phases has no other structure of this formula, so none was compared.", "The moments on neptunium are the spins alone, without the orbital moment, which opposes the spin and is usually as large or larger. The real moments on neptunium, and their order, may be quite different, or they may vanish.", "Neptunium has no stable isotope, so this crystal is radioactive.", "The formation energy isn't corrected for spin–orbit coupling.", "In our tests on NpO₂ and PuO₂, the gap in r²SCAN+U was 0.9 to 1.4 eV too narrow (against the measured gaps in McCleskey et al., J. Appl. Phys. 113, 013515, 2013).", "With spin–orbit coupling a gap in r²SCAN+U is usually too narrow, so it needn't be nearer the real one than the gap without.", "r²SCAN+U can choose the wrong magnetic order, or give one to a crystal that really has none."], "caution": "Some of these results are doubtful; see the notes after them.", "structure": {"cell": {"a": 6.476, "b": 7.042, "c": 8.22, "beta": 126.42}, "sites": [["Np", "4e", 0.1828, 0.1641, 0.2833], ["P", "4e", 0.3073, 0.6641, 0.1946], ["O", "4e", 0.1154, 0.6682, 0.6174], ["O", "4e", 0.1959, 0.5072, 0.252], ["O", "4e", 0.3299, 0.6061, 0.0251], ["O", "4e", 0.4173, 0.2162, 0.1287]], "relaxed_in": "r²SCAN+U (U = 1 eV on Np)", "before_relaxation": {"source": "a guess, made by putting other elements into another crystal's structure, and relaxing or resizing it with learned potentials", "space_group": "P2_1/c", "cell": {"a": 6.418, "b": 7.025, "c": 8.144, "beta": 126.1}, "sites": [["Np", "4e", 0.1816, 0.1605, 0.2821], ["P", "4e", 0.3066, 0.6622, 0.1947], ["O", "4e", 0.1133, 0.6704, 0.6164], ["O", "4e", 0.192, 0.5054, 0.2499], ["O", "4e", 0.3335, 0.6046, 0.0261], ["O", "4e", 0.419, 0.2149, 0.1276]]}}, "values": {"formation_energy_eV_per_atom": -3.19, "energy_above_hull_meV_per_atom": 0, "band_gap_eV": 2.84, "gap_is_direct": false, "least_direct_gap_eV": 2.87, "density_g_per_cm3": 7.31, "volume_Å3_per_atom": 12.57, "magnetic_order": "ferrimagnetic", "kind_of_order_is_decided_in_this_method": false, "net_moment_μB_per_formula_unit": 2.0, "band_gap_with_spin_orbit_eV": 2.68, "dimensions_of_bonding": 3, "is_polar": false, "nearest_neighbours_Å": {"P–O": 1.53, "Np–O": 2.44}, "neighbours": {"Np": "9 O at 2.44 to 2.77 Å [1 more O at 3.17 Å]", "P": "4 O (1 at 1.53, 2 at 1.54 and 1 at 1.55 Å)", "O1": "1 P at 1.55 Å and 3 Np (1 at 2.61, 1 at 2.65 and 1 at 2.77 Å)", "O2": "1 P at 1.54 Å and 2 Np at 2.44 and 2.54 Å", "O3": "1 P at 1.54 Å and 2 Np at 2.50 and 2.59 Å", "O4": "1 P at 1.53 Å and 2 Np at 2.44 and 2.52 Å"}, "lowest_mixture_of_other_formulas": [{"formula": "Np2O(PO4)2", "space_group": "Cmce", "share_of_atoms": 0.867, "formation_energy_eV_per_atom": -3.08, "structure_is_by_analogy": true}, {"formula": "NpO2", "space_group": "Fm-3m", "share_of_atoms": 0.1, "formation_energy_eV_per_atom": -3.662, "structure_is_from": "the Materials Project"}, {"formula": "P", "share_of_atoms": 0.033}], "energy_above_that_mixture_meV_per_atom": -155}, "notes_on_the_results": {"notes": ["Through its 9 O, Np shares edges with 6 Np and 2 P, and corners with 5 P. Through its 4 O, P shares edges with 2 Np, and corners with 5 Np.", "The relaxed crystal is itself among the listed phases, one built by analogy with a form of PuPO₄.", "The magnetic order is undecided, since the lowest states are too close to rank with confidence.", "The gap depends on the order: in r²SCAN+U and on the same k-points, another state, with opposed spins and no net moment, has a gap that is 0.08 eV wider.", "Occupations of the f shells' natural orbitals, out of 1 for each spin, with U = 1 eV on Np: Np, majority 1.00 × 3, 0.99, 0.03 × 2, 0.02 and minority 0.03 × 2, 0.02 × 2, 0.01 × 3. These 5f orbitals are found without spin–orbit coupling, which would mix them, so the real states are combinations of them.", "The electrons with a U may settle in several states, and this is the lowest that a search found in this cell.", "The band gap is indirect, from the zone-boundary point k = (0, 0.5, 0.5) to the zone-boundary point k = (0.5, 0.5, −0.5). Both edges of the gap belong to the majority spin. The least direct gap within one spin lies at a point near k = (0.18, 0.37, −0.59). Here k is in the reciprocal axes of the conventional cell."]}, "run_times": {"relaxation_and_ground_state": ["The learned potential PET-OMat, first guess at the structure, which DFT may not use (24 atoms): 10 s on 4 vCPUs (Intel Xeon).", "r²SCAN+U single point, 8 runs (24 atoms, spin-polarised): from 34 s (24 k-points, light settings) to 3.6 min (36 k-points) on 4 vCPUs (Intel Xeon), summing to 12 min.", "r²SCAN+U single point, 16 runs (spin-polarised): from 23 s (48 atoms, 12 k-points, light settings) to 4.7 min (24 atoms, 144 k-points) on 16 vCPUs (Intel Xeon), summing to 18 min.", "r²SCAN+U search for the lowest filling of the orbitals, 2 runs (24 atoms, 8 k-points, spin-polarised, light settings): 61 to 74 s each on 4 vCPUs (Intel Xeon).", "r²SCAN+U relaxation (24 atoms, 36 k-points, spin-polarised, 8 steps): 4.1 min on 16 vCPUs (Intel Xeon).", "r²SCAN+U single point with band energies, 3 runs (24 atoms, spin-polarised): from 57 s (3×3×3 k-mesh, bands at 23 k-points) to 6.9 min (144 k-points, bands at 142 k-points) on 16 vCPUs (Intel Xeon), summing to 13 min.", "r²SCAN+U+SOC single point with band energies (24 atoms, 3×3×3 k-mesh, bands at 23 k-points): 10 min on 16 vCPUs (Intel Xeon).", "r²SCAN+U+SOC single point with band energies (24 atoms, 3×3×3 k-mesh, with a search for the band edges over many further k-points): 35 min on 32 vCPUs (Intel Xeon).", "Together these used 31 vCPU-hours."]}}